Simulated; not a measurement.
{"formula": "NaFe2Mo3O12", "space_group": "P-1", "property": "magnetic ground state among collinear orders", "method": {"name": "r²SCAN+U (U = 2.5 eV on Fe and 2.7 eV on Mo)", "program": "dft", "known_error": "On oxides and halides with a U in our tests, it told rightly whether a magnet has a net moment or is an antiferromagnet in 158 of 184, missed measured ordered moments by 0.3 μB on average, and gave an order to 10 of 11 that really have none. Its competing phases and elements may have used one too. Put on one zero, their energies agreed within 0.13 meV per atom in nine of ten, but about one magnetic run in fifty ended in another state."}, "notes": ["The moments are spins alone, and a site's is that within a sphere whose radius is about 0.4 of its atom's shortest bond.", "A label such as Fe1 counts that element's sites, in the structure's order.", "In our tests on oxides, the gap in r²SCAN with a U missed measured ones by 0.5 eV on average, and was about as often too wide as too narrow."], "caution": "Some of these results are doubtful; see the notes after them.", "values": {"magnetic_order": "antiferromagnetic", "kind_of_order_is_decided_in_this_method": true, "net_moment_μB_per_formula_unit": 0.0, "site_moments_μB": {"Fe1": [3.99, -3.99], "Fe2": [3.43, -3.43], "O1": [0.05, -0.05], "O5": [0.08, -0.08], "O6": [0.06, -0.06], "O7": [0.03, -0.03], "O8": [0.05, -0.05], "O9": [0.1, -0.1], "O11": [0.05, -0.05]}, "list_of_orders": [{"order": "the ground state's order (spins opposed in none of the Fe1–Fe2 pairs at 3.26 Å, all of the Fe1–Fe1 pairs at 5.02 Å, all at 5.13 Å, all at 5.35 Å and none of the Fe2–Fe2 pairs at 5.56 Å)", "energy_meV_per_magnetic_atom": -5.1}, {"order": "spins opposed in none of the Fe1–Fe2 pairs at 3.26 Å, all of the Fe1–Fe1 pairs at 5.02 Å, all at 5.13 Å, all at 5.35 Å and all of the Fe2–Fe2 pairs at 5.56 Å", "energy_meV_per_magnetic_atom": -4.6}, {"order": "spins opposed in none of the Fe1–Fe2 pairs at 3.26 Å, all of the Fe1–Fe1 pairs at 5.02 Å, all at 5.13 Å, none at 5.35 Å and none of the Fe2–Fe2 pairs at 5.56 Å", "energy_meV_per_magnetic_atom": -4.5}, {"order": "spins opposed in all of the Fe1–Fe2 pairs at 3.26 Å, none of the Fe1–Fe1 pairs at 5.02 Å, all at 5.13 Å, none at 5.35 Å and none of the Fe2–Fe2 pairs at 5.56 Å", "energy_meV_per_magnetic_atom": -1.7}, {"order": "parallel spins", "energy_meV_per_magnetic_atom": 0}]}, "structure": {"cell": {"a": 6.828, "b": 6.884, "c": 11.704, "alpha": 77.03, "beta": 76.6, "gamma": 88.94}, "sites": [["Na", "2i", 0.1849, 0.11, 0.3705], ["Fe", "2i", 0.3088, 0.7947, 0.9069], ["Fe", "2i", 0.3198, 0.1873, 0.6889], ["Mo", "2i", 0.2041, 0.7052, 0.2422], ["Mo", "2i", 0.2492, 0.255, 0.9998], ["Mo", "2i", 0.3451, 0.7473, 0.6035], ["O", "2i", 0.0074, 0.7504, 0.9289], ["O", "2i", 0.0191, 0.1659, 0.7137], ["O", "2i", 0.1499, 0.842, 0.5385], ["O", "2i", 0.1723, 0.4505, 0.2922], ["O", "2i", 0.2835, 0.7612, 0.0797], ["O", "2i", 0.2768, 0.0962, 0.895], ["O", "2i", 0.3054, 0.4914, 0.66], ["O", "2i", 0.3297, 0.4993, 0.9196], ["O", "2i", 0.3505, 0.8638, 0.7305], ["O", "2i", 0.3871, 0.7959, 0.3035], ["O", "2i", 0.3862, 0.1755, 0.1122], ["O", "2i", 0.4184, 0.2024, 0.5012]], "relaxed_in": "r²SCAN+U (U = 2.5 eV on Fe and 2.7 eV on Mo)", "starting_structure": "a measured one from the Crystallography Open Database"}, "ground_state": {"method": "r²SCAN+U", "program": "dft", "energy_above_hull_meV_per_atom": 9}, "notes_on_the_results": {"notes": ["By their coarse meshes of k-points, the list's energies can be several meV off.", "Spins are parallel out to 3.26 Å, and opposed in all of the Fe1–Fe1 pairs at 5.02 Å and in all at 5.13 Å.", "This is the lowest state found from 35 collinear starts. The list's distances and energies, per Fe, are from rougher runs with fewer k-points, on the structure relaxed from parallel spins. With the full k-points, and relaxed only where that promised a gain, this state lies 5.1 meV per Fe below parallel spins. Relaxing this order promised next to no gain, so its structure is the one to which the parallel start relaxed. The list leaves out further states, from −4.0 up.", "The electrons with a U may settle in several states, and this is the lowest that a search found in this cell."]}}